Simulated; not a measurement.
{"formula": "Cu8Zn2Al", "space_group": "Immm", "property": "plasma frequency and Fermi velocity", "method": {"name": "r²SCAN", "program": "The DFT code and BoltzTraP2 26.3.1", "known_error": "In our tests on 28 metals, its plasma frequencies missed the measured ones by 13% in the median and were mostly too high, most of all in the magnets Fe and FeSn, at 1.7 and 2.6 times the measured."}, "notes": ["BoltzTraP2 interpolated the bands from 4847 irreducible k-points. The sums over the Fermi surface are at 300 K, without spin–orbit coupling. The plasma frequency is Drude's, unscreened. All electrons are taken to have one mean free path λ, which isn't calculated. Correlations that make electrons heavier are left out."], "structure": {"cell": {"a": 3.509, "b": 7.507, "c": 10.591}, "sites": [["Cu", "4g", 0, 0.2403, 0], ["Cu", "4i", 0, 0, 0.1739], ["Cu", "8l", 0, 0.2528, 0.3325], ["Zn", "4j", 0.5, 0, 0.3537], ["Al", "2b", 0, 0.5, 0.5]], "relaxed_in": "r²SCAN", "starting_structure": "a calculated one from the Alexandria database"}, "values": {"plasma_frequency_eV": 7.61, "rms_fermi_velocity_1e5_m_per_s": 9.46, "resistivity_times_mean_free_path_1e-16_ohm_m2": 8.4, "lowest_plasma_frequency_eV": 7.22, "highest_plasma_frequency_eV": 7.81, "resistivity_times_mean_free_path_along_best_axis_1e-16_ohm_m2": 7.97, "resistivity_times_mean_free_path_along_worst_axis_1e-16_ohm_m2": 8.88}, "ground_state": {"method": "r²SCAN", "program": "dft", "energy_above_hull_meV_per_atom": 82, "magnetic_order": "none"}, "notes_on_the_results": {"notes": ["The plasma frequency is 7.81 eV along a, 7.78 along b and 7.22 along c, with a root mean square of 7.61. On their own k-mesh, these sums have 0.31 states per eV and atom at the Fermi level.", "The resistivity times λ is 7.97 × 10⁻¹⁶ Ω m² along a, 8.40 along b and 8.88 along c, with a harmonic mean of 8.40."]}, "run_times": {"this_property": ["r²SCAN single point with band energies, 15 runs (11 atoms, 324 k-points): from 16 s (bands at 114 k-points) to 43 s (bands at 821 k-points) on 16 vCPUs (Intel Xeon), summing to 6.7 min.", "BoltzTraP2, band interpolation and Boltzmann transport, 4 runs (11 atoms, 7 bands): from 13 s (114 irreducible k-points) to 23 s (1,642 irreducible k-points) on 4 vCPUs (AMD EPYC), summing to 68 s.", "BoltzTraP2, band interpolation and Boltzmann transport (11 atoms, 7 bands, 4,847 irreducible k-points): 74 s on 32 vCPUs (Intel Xeon).", "Together these used 2.5 vCPU-hours."]}}